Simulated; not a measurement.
{"formula": "Rb3Pt2O6", "space_group": "R-3", "property": "relaxed structure and formation energy", "method": {"name": "r²SCAN", "program": "our DFT code", "known_error": "On oxides and halides in our tests, it missed measured formation enthalpies by 0.07 eV per atom and volumes by 1% on average. Its competing phases and elements may have used any of our builds. Put on one zero, their energies agreed within 0.13 meV per atom in nine of ten, but about one magnetic run in fifty ended in another state."}, "notes": ["A learned potential took the relaxation's first steps, and DFT finished it. No distortion of lower symmetry was looked for, except any that an order of spins or orbitals brings, so the crystal may be unstable against one.", "The values with spin–orbit coupling rest on a further run, with no atom moved and the spins started along c. All the others leave it out. In our tests on six compounds, our DFT code and VASP differed by 0.01 eV per atom on average in the coupling's effect on the formation energy.", "The hull is built from a list of measured and predicted phases of these elements, in the same method. Most of those were relaxed by a learned potential and then loosely by DFT, which in a few left the potential's cell as it was.", "In our tests the cohesive energies of 22 transition metals missed by 0.4 eV per atom on average, and a compound carries its elements' errors in proportion.", "The states at the Fermi level are averaged over about 0.1 eV.", "A label such as Pt1 counts that element's sites, in the structure's order.", "The formation energy is relative to bcc Rb, fcc Pt and O₂ molecules.", "Our list of phases has no other structure of this formula, so none was compared.", "Without a U, r²SCAN can turn an insulating oxide or halide with moments into a metal.", "r²SCAN can give a metal moments that are too large, or that the real one lacks, and can choose the wrong order."], "caution": "Some of these results are doubtful; see the notes after them.", "structure": {"cell": {"a": 11.145, "c": 11.144}, "sites": [["Rb", "18f", 0.0212, 0.3914, 0.3506], ["Pt", "3a", 0, 0, 0], ["Pt", "3b", 0, 0, 0.5], ["Pt", "6c", 0, 0, 0.2498], ["O", "18f", 0.0174, 0.1384, 0.3753], ["O", "18f", 0.0205, 0.14, 0.875]], "relaxed_in": "r²SCAN", "before_relaxation": {"source": "a guess, made by putting other elements into another crystal's structure, and relaxing or resizing it with learned potentials", "space_group": "R-3", "cell": {"a": 11.242, "c": 10.997}, "sites": [["Rb", "18f", 0.0217, 0.3895, 0.3503], ["Pt", "3a", 0, 0, 0], ["Pt", "3b", 0, 0, 0.5], ["Pt", "6c", 0, 0, 0.2496], ["O", "18f", 0.0166, 0.138, 0.3751], ["O", "18f", 0.0178, 0.1386, 0.8751]]}}, "values": {"formation_energy_eV_per_atom": -1.13, "energy_above_hull_meV_per_atom": 0, "cohesive_energy_eV_per_atom": 3.92, "band_gap_eV": 0.0, "states_at_fermi_level_per_eV_per_atom": 0.2, "unenhanced_sommerfeld_coefficient_mJ_per_K2_per_mol_of_atoms": 0.46, "density_g_per_cm3": 6.17, "volume_Å3_per_atom": 18.16, "magnetic_order": "ferromagnetic", "kind_of_order_is_decided_in_this_method": false, "net_moment_μB_per_formula_unit": 1.0, "formation_energy_with_spin_orbit_eV_per_atom": -1.16, "band_gap_with_spin_orbit_eV": 0.0, "dimensions_of_bonding": 3, "is_polar": false, "nearest_neighbours_Å": {"Pt–O": 2.01, "Rb–O": 2.8}, "neighbours": {"Rb": "6 O at 2.80 to 3.04 Å", "Pt1": "6 O at 2.02 Å [PtO₆ octahedron, angles 78 to 102°]", "Pt2": "6 O at 2.01 Å [PtO₆ octahedron, angles 78 to 102°]", "Pt3": "6 O at 2.02 Å [PtO₆ octahedron, angles 77 to 103°]", "O1": "2 Pt at 2.01 and 2.02 Å (88° apart) and 3 Rb (1 at 2.81, 1 at 2.92 and 1 at 2.94 Å)", "O2": "2 Pt at 2.02 Å (87° apart) and 3 Rb (1 at 2.80, 1 at 2.81 and 1 at 3.04 Å)"}, "shortest_distances_of_other_pairs_Å": {"Pt–Pt": 2.78, "Rb–Pt": 3.37, "Rb–Rb": 3.69}, "lowest_mixture_of_other_formulas": [{"formula": "Rb2Pt3O7", "space_group": "P-1", "share_of_atoms": 0.485, "formation_energy_eV_per_atom": -0.962, "structure_is_by_analogy": true}, {"formula": "Rb3PtO4", "space_group": "I4/mmm", "share_of_atoms": 0.485, "formation_energy_eV_per_atom": -1.207, "structure_is_from": "OQMD"}, {"formula": "RbO2", "space_group": "Immm", "share_of_atoms": 0.03, "formation_energy_eV_per_atom": -0.936, "structure_is_by_analogy": true}], "energy_above_that_mixture_meV_per_atom": -50}, "notes_on_the_results": {"notes": ["Another state ties with parallel spins, which are shown by convention.", "Through its 6 O, each Pt shares faces with 2 Pt. That count leaves out Rb.", "The relaxed crystal is itself among the listed phases, one built by analogy with a form of K₃Ir₂O₆.", "The magnetic order is undecided, since the lowest states are too close to rank with confidence.", "Any gap is under 0.05 eV. Its Fermi level lies about 0.3 eV below a gap of about 2.4 eV, with 2 holes between them for every 22 atoms.", "Its states at the Fermi level have no value with spin–orbit coupling, since the ground state and the further runs with it and without it don't all have the same net moment, which may or may not be the coupling's doing.", "The moments vanish in a run with spin–orbit coupling, so the magnetic order that is given may exist only without it."]}, "run_times": {"relaxation_and_ground_state": ["The learned potential PET-MAD, first guess at the structure, which DFT may not use (22 atoms): 9 s on 4 vCPUs (AMD EPYC).", "Our DFT code, r²SCAN single point, 2 runs (22 atoms): 21 s (3×3×3 k-mesh, spin-polarised) and 22 s (54 k-points, light settings) on 4 vCPUs (Intel Xeon).", "Our DFT code, r²SCAN single point, 15 runs (spin-polarised): from 9 s (22 atoms, 54 k-points, light settings) to 5.1 min (44 atoms, 160 k-points) on 16 vCPUs, summing to 11 min.", "Our DFT code, r²SCAN relaxation, 2 runs (22 atoms, spin-polarised): 10 s (54 k-points, 5 steps) and 38 s (5×5×5 k-mesh, 2 steps) on 16 vCPUs.", "Our DFT code, r²SCAN single point with band energies, 3 runs (22 atoms, 320 k-points, spin-polarised): from 55 s (bands at 15 k-points) to 71 s (bands at 73 k-points) on 16 vCPUs (Intel Xeon), summing to 3.2 min.", "Our DFT code, r²SCAN single point with density of states (22 atoms, 54 k-points, 432-point k-mesh for the density of states, spin-polarised): 63 s on 16 vCPUs (Intel Xeon).", "Our DFT code, r²SCAN+SOC single point with density of states, 2 runs (22 atoms, 54 k-points, 432-point k-mesh for the density of states): 7.5 to 7.9 min each on 16 vCPUs (Intel Xeon).", "Our DFT code, r²SCAN+SOC single point with density of states (22 atoms, 54 k-points, 432-point k-mesh for the density of states): 7.9 min on 32 vCPUs (Intel Xeon).", "Together these used 13 vCPU-hours."]}}